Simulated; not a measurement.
{"formula": "BaCa7", "space_group": "Immm", "property": "electric field gradients and quadrupole couplings", "method": {"name": "r²SCAN", "program": "dft", "known_error": "In our tests on 74 crystals, none a known magnet or with a U, 83 quadrupole couplings lay typically 10% from the measured ones, but small ones can be far off, and in four salts with nearly degenerate d orbitals Fe's Mössbauer splittings were mostly 1.6 to 3 times too large."}, "notes": ["The gradients are for atoms at rest. Vzz is the tensor's principal value of largest size. A coupling is the size of eQVzz/h, for the isotope's tabulated quadrupole moment Q (Stone, IAEA, INDC(NDS)-0833, 2021). A site's number counts its element's sites in the structure's order."], "caution": "Some of these results are doubtful; see the notes after them.", "structure": {"cell": {"a": 3.935, "b": 12.586, "c": 15.019}, "sites": [["Ba", "2a", 0, 0, 0], ["Ca", "2d", 0.5, 0, 0.5], ["Ca", "4j", 0.5, 0, 0.2489], ["Ca", "8l", 0, 0.2294, 0.3682]], "relaxed_in": "r²SCAN", "starting_structure": "a calculated one from the Alexandria database"}, "values": {"sites": {"Ba": {"Vzz_1e21_V_per_m2": 9.77, "asymmetry": 0.13, "Vzz_axis": "along a (towards a neighbouring Ba)", "isotope": "137Ba", "quadrupole_coupling_size_MHz": 55.8, "highest_NQR_line_MHz": 28.0}, "Ca1": {"Vzz_1e21_V_per_m2": -0.24, "asymmetry": 0.71, "isotope": "43Ca", "quadrupole_coupling_size_MHz": 0.237, "highest_NQR_line_MHz": 0.048}, "Ca2": {"Vzz_1e21_V_per_m2": -0.24, "asymmetry": 0.89, "isotope": "43Ca", "quadrupole_coupling_size_MHz": 0.238, "highest_NQR_line_MHz": 0.047}, "Ca3": {"Vzz_1e21_V_per_m2": -0.32, "asymmetry": 0.17, "isotope": "43Ca", "quadrupole_coupling_size_MHz": 0.314, "highest_NQR_line_MHz": 0.067}}}, "ground_state": {"method": "r²SCAN", "program": "dft", "energy_above_hull_meV_per_atom": 26, "magnetic_order": "antiferromagnetic"}, "notes_on_the_results": {"notes": ["The run for the nuclei lost most of the crystal's weak moments, so its values aren't those of the magnetic state.", "At Ca1, Ca2 and Ca3, a coarser mesh of k-points may change the gradient by up to a quarter, or by 0.04 × 10²¹ V/m² where it is small.", "Where the asymmetry is near 1, Vzz's sign and axis say little.", "The remaining notes are on the crystal's structure and ground state.", "DFT often gives a metal weak moments that the real one lacks, so this one's may not be real.", "In its magnetic order, a distortion strains the crystal by up to 0.6% and shifts atoms by up to 0.02 Å, which is averaged out in the structure that is given."]}, "run_times": {"this_property": ["r²SCAN single point with electric field gradients, 2 runs (16 atoms, spin-polarised): 5.3 min (150 k-points) and 5.8 min (324 k-points) on 16 vCPUs (Intel Xeon)."]}}